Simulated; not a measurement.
{"formula": "K3Ba2AmO6", "space_group": "C2/m", "property": "relaxed structure and formation energy", "method": {"name": "r²SCAN", "program": "dft", "known_error": "On compounds of Pa to Cm in our tests, with or without rVV10, it missed over 50 measured formation enthalpies by 0.07 to 0.08 eV per atom and 147 volumes by 2.2% on average."}, "notes": ["DFT took every step of the relaxation. No distortion of lower symmetry was looked for, except any that an order of spins or orbitals brings, so the crystal may be unstable against one.", "The values with spin–orbit coupling rest on a further run, with no atom moved and the spins started along c. All the others leave it out. With Pa to Cm we haven't tested the coupling's effect on the formation energy against measurement, and it can differ much between functionals and between programs.", "The hull is built from a list of measured and predicted phases of these elements, in the same method. Most of those were relaxed by a learned potential and then loosely by DFT, which in a few left the potential's cell as it was.", "In our tests the cohesive energies of Th to Cm missed by up to 1 eV per atom.", "The density takes Am's mass number as 243.", "A label such as K1 counts that element's sites, in the structure's order.", "Our list of phases has no other structure of this formula, so none was compared.", "Nearly all the compounds of Am from which the hull is built are copies of like elements' compounds, so a missing competing phase is likelier than usual.", "A partly filled 5f shell has several states in r²SCAN, and a calculation can end in one that is up to 0.1 eV per atom above the lowest, with another gap and another ranking of the magnetic orders. In our tests against measurement, r²SCAN bound trivalent americium too weakly, by about 0.8 eV for each Am atom, and tetravalent by 0.4. So it can make americium divalent where it really isn't.", "The moments on americium are the spins alone, without the orbital moment, which opposes the spin and is usually as large or larger. The real moments on americium, and their order, may be quite different, or they may vanish.", "Americium has no stable isotope, so this crystal is radioactive.", "With spin–orbit coupling a gap in r²SCAN is usually too narrow, so it needn't be nearer the real one than the gap without.", "r²SCAN can choose the wrong magnetic order, or give one to a crystal that really has none."], "caution": "Some of these results are doubtful; see the notes after them.", "structure": {"cell": {"a": 6.543, "b": 11.375, "c": 6.544, "beta": 109.7}, "sites": [["K", "2a", 0, 0, 0], ["K", "4g", 0, 0.3426, 0], ["Ba", "4h", 0, 0.1674, 0.5], ["Am", "2d", 0, 0.5, 0.5], ["O", "4i", 0.2881, 0, 0.6928], ["O", "8j", 0.2033, 0.3626, 0.6987]], "relaxed_in": "r²SCAN", "before_relaxation": {"source": "a guess, made by putting other elements into another crystal's structure, with its cell estimated from like compounds, by learned potentials and a fit to DFT's volumes", "left_out_as_compressed": true, "compared_with": "the relaxed cell, which is over 3% larger"}}, "values": {"formation_energy_eV_per_atom": -2.372, "energy_above_hull_meV_per_atom": 0, "cohesive_energy_eV_per_atom": 4.53, "band_gap_eV": 1.3, "gap_is_direct": false, "least_direct_gap_eV": 1.33, "density_g_per_cm3": 5.29, "volume_Å3_per_atom": 19.1, "magnetic_order": "ferromagnetic", "kind_of_order_is_decided_in_this_method": false, "net_moment_μB_per_formula_unit": 4.0, "formation_energy_with_spin_orbit_eV_per_atom": -2.42, "band_gap_with_spin_orbit_eV": 1.13, "dimensions_of_bonding": 3, "is_polar": false, "nearest_neighbours_Å": {"Am–O": 2.17, "Ba–O": 2.68, "K–O": 2.7}, "neighbours": {"K1": "6 O (4 at 2.74 and 2 at 3.19 Å) [KO₆ octahedron, uneven bonds, angles 69 to 111°]", "K2": "6 O (2 at 2.70, 2 at 2.73 and 2 at 3.24 Å) [KO₆ octahedron, uneven bonds, angles 70 to 103°]", "Ba": "6 O (2 at 2.68, 2 at 2.69 and 2 at 2.70 Å)", "Am": "6 O (2 at 2.17 and 4 at 2.18 Å) [AmO₆ octahedron]", "O1": "1 Am at 2.17 Å, 2 Ba at 2.68 Å and 3 K (2 at 2.70 and 1 at 3.19 Å)", "O2": "1 Am at 2.18 Å, 2 Ba at 2.69 and 2.70 Å and 3 K (1 at 2.73, 1 at 2.74 and 1 at 3.24 Å)"}, "shortest_distances_of_other_pairs_Å": {"K–K": 3.58, "K–Am": 3.73, "K–Ba": 3.77, "Ba–Ba": 3.77, "Ba–Am": 3.78}, "lowest_mixture_of_other_formulas": [{"formula": "K3AmO4", "space_group": "P2/c", "share_of_atoms": 0.667, "formation_energy_eV_per_atom": -2.121, "structure_is_by_analogy": true}, {"formula": "BaO", "space_group": "Fm-3m", "share_of_atoms": 0.333, "formation_energy_eV_per_atom": -2.759, "structure_is_from": "the Materials Project"}], "energy_above_that_mixture_meV_per_atom": -38}, "notes_on_the_results": {"notes": ["The lowest orders that were compared lie within 1 meV per magnetic atom of each other, so in this method the crystal would order only below about 10 K, if at all, unless other pairs of spins couple more strongly.", "Through its 6 O, Ba shares edges with 3 Ba and 3 Am. Through its 6 O, Am shares edges with 6 Ba. That count leaves out K.", "The formation energy is relative to bcc K, bcc Ba, distorted double hcp Am (antiferromagnetic in r²SCAN, unlike the real metal) and O₂ molecules.", "The relaxed crystal is itself among the listed phases, one built by analogy with a form of K₃Ba₂UO₆.", "The magnetic order is undecided, since the lowest states are too close to rank with confidence.", "The gap depends on the order: in r²SCAN and on the same k-points, another state, with opposed spins and no net moment, has a gap that is 0.10 eV wider.", "The band gap is indirect, from the zone-boundary point k = (0.5, 0.5, −0.5) to the zone-boundary point k = (0, 1, 0). Both edges of the gap belong to the majority spin. The least direct gap within one spin lies at the zone-boundary point k = (0, 1, 0). r²SCAN puts the filled 5f levels of americium too high and the empty ones too low, so the real gap may be much wider than r²SCAN's, as it was by 1.5 to 2 eV in our tests of three dioxides. Here k is in the reciprocal axes of the conventional cell."]}, "run_times": {"relaxation_and_ground_state": ["r²SCAN single point, 7 runs (spin-polarised): from 17 s (12 atoms, 36 k-points, light settings) to 69 s (24 atoms, 18 k-points, light settings) on 4 vCPUs, summing to 3.9 min.", "r²SCAN single point, 4 runs (spin-polarised): from 19 s (24 atoms, 18 k-points, light settings) to 32 s (24 atoms, 96 k-points) on 16 vCPUs (Intel Xeon), summing to 1.7 min.", "r²SCAN relaxation (12 atoms, 36 k-points, spin-polarised, 7 steps): 46 s on 16 vCPUs (Intel Xeon).", "r²SCAN single point with band energies, 3 runs (12 atoms, 192 k-points, spin-polarised): from 25 s (bands at 120 k-points) to 48 s (bands at 17 k-points) on 16 vCPUs, summing to 1.8 min.", "r²SCAN single point with band energies (12 atoms, 3×3×3 k-mesh, bands at 16 k-points, spin-polarised): 29 s on 4 vCPUs (Intel Xeon).", "r²SCAN+SOC single point with band energies, 2 runs (12 atoms, 3×3×3 k-mesh): 57 s (bands at 16 k-points) and 4.0 min (with a search for the band edges over many further k-points) on 16 vCPUs (Intel Xeon).", "Together these used 2.7 vCPU-hours."]}}